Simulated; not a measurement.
{"formula": "BeSO4", "space_group": "I-4", "property": "phonon spectrum", "method": {"name": "harmonic phonons by finite displacements in r²SCAN", "program": "The DFT code for the forces and phonopy 4.13 for the interpolation, with our own scripts for the force constants and sums", "known_error": "In our tests of r²SCAN on insulators without moments, the highest optical frequency at Γ, without any longitudinal shift, was typically 1.3% from the measured one (91 crystals) and the entropy at 298 K 1.2% (62), with nine in ten within about 6 and 4%, but one soft polar mode was 30% too low."}, "notes": ["The force constants are from frozen waves at 10 distinct wavevectors, on a superlattice that is at least 12 Å across.", "The LO–TO splitting is from Born charges and ε∞ found by perturbation theory with r²SCAN.", "The optical frequencies at Γ are without the shift of the longitudinal modes.", "The sums over the modes are given whether or not the crystal survives to each temperature, and leave out anharmonicity and thermal expansion.", "An instability between the calculated wavevectors could be missed, as could a weak one to a uniform strain.", "The Debye temperature is that of a Debye spectrum with the same mean frequency, and can lie far from the usual one, which rests on the sound waves.", "The dispersion's lines are in the reciprocal axes of the conventional cell, and run from Γ up to the wave that doubles the primitive cell. A point with * is interpolated, which is least sure for the lowest branches, and can make a real mode imaginary. At ζ = 0 the longitudinal modes have their shift for that direction.", "Wavevectors q are in the reciprocal axes of the conventional cell.", "The remaining notes are on the crystal's structure and ground state.", "The gap in r²SCAN is typically 20 to 30% too narrow, by our tests."], "values": {"has_imaginary_modes": false, "highest_frequency_cm-1": 1270, "optical_frequencies_at_gamma_cm-1": [184, 184, 362, 450, 504, 556, 570, 570, 742, 774, 774, 1075, 1123, 1136, 1136], "highest_longitudinal_frequency_at_gamma_cm-1": 1270, "frequencies_at_zone_boundary_cm-1": {"q = (1/2, 0, 1/2)": [71, 80, 196, 246, 276, 296, 430, 497, 529, 560, 599, 754, 780, 814, 1092, 1134, 1150, 1254], "q = (0, 0, 1)": [75, 75, 260, 278, 278, 320, 427, 485, 485, 544, 622, 730, 817, 817, 1097, 1155, 1155, 1257], "q = (1/2, 1/2, 0)": [135, 136, 205, 237, 247, 322, 426, 439, 532, 552, 690, 734, 770, 785, 1099, 1143, 1160, 1251]}, "dispersion_cm-1": {"(ζ, 0, 0)": {"ζ = 0": [0, 0, 0, 184, 186, 362, 450, 504, 556, 570, 617, 742, 774, 839, 1075, 1123, 1136, 1270], "ζ = 1/4*": [55, 78, 105, 194, 203, 349, 445, 490, 550, 567, 618, 751, 773, 826, 1082, 1127, 1143, 1265], "ζ = 1/2": [75, 160, 190, 210, 253, 302, 435, 480, 527, 566, 624, 747, 775, 815, 1092, 1136, 1160, 1252], "ζ = 3/4*": [81, 144, 231, 253, 277, 301, 430, 483, 500, 554, 624, 724, 804, 818, 1096, 1149, 1166, 1249], "ζ = 1": [75, 75, 260, 278, 278, 320, 427, 485, 485, 544, 622, 730, 817, 817, 1097, 1155, 1155, 1257]}, "(ζ, ζ, 0)": {"ζ = 0": [0, 0, 0, 184, 186, 362, 450, 504, 556, 570, 617, 742, 774, 839, 1075, 1123, 1136, 1270], "ζ = 1/8*": [52, 60, 66, 186, 198, 356, 447, 495, 551, 568, 627, 744, 772, 831, 1079, 1124, 1140, 1267], "ζ = 1/4": [100, 110, 120, 194, 233, 337, 441, 476, 540, 563, 650, 751, 764, 812, 1088, 1130, 1150, 1261], "ζ = 3/8*": [127, 132, 176, 210, 268, 315, 432, 452, 532, 556, 676, 745, 763, 795, 1096, 1139, 1158, 1254], "ζ = 1/2": [135, 136, 205, 237, 247, 322, 426, 439, 532, 552, 690, 734, 770, 785, 1099, 1143, 1160, 1251]}, "(0, 0, ζ)": {"ζ = 0": [0, 0, 0, 184, 184, 362, 450, 529, 570, 570, 606, 774, 774, 800, 1075, 1136, 1136, 1264], "ζ = 1/4*": [43, 43, 77, 194, 194, 361, 447, 533, 558, 558, 606, 782, 782, 791, 1079, 1138, 1138, 1263], "ζ = 1/2": [68, 68, 153, 224, 224, 355, 439, 529, 529, 540, 609, 767, 799, 799, 1087, 1145, 1145, 1261], "ζ = 3/4*": [74, 74, 222, 260, 260, 338, 431, 499, 499, 544, 617, 741, 812, 812, 1095, 1152, 1152, 1258], "ζ = 1": [75, 75, 260, 278, 278, 320, 427, 485, 485, 544, 622, 730, 817, 817, 1097, 1155, 1155, 1257]}}, "density_of_states": {"bin_width_cm-1": 100, "percent_of_modes": [5, 12, 12, 5, 11, 12, 5, 12, 5, 0, 6, 11, 6]}, "mean_frequency_cm-1": 600, "mean_frequency_by_element_cm-1": {"Be": 660, "S": 712, "O": 557}, "debye_temperature_of_the_mean_frequency_K": 1151, "widest_gap_cm-1": 236, "branch_groups": [{"branches": 6, "range_cm-1": [0, 362], "kinetic_energy_percent": {"O": 79, "S": 17}}, {"branches": 4, "range_cm-1": [426, 570], "kinetic_energy_percent": {"O": 73, "Be": 20}}, {"branches": 1, "range_cm-1": [595, 690], "kinetic_energy_percent": {"O": 63, "S": 20, "Be": 17}}, {"branches": 3, "range_cm-1": [716, 839], "kinetic_energy_percent": {"Be": 56, "O": 36}}, {"branches": 1, "range_cm-1": [1075, 1099], "kinetic_energy_percent": {"O": 90}}, {"branches": 2, "range_cm-1": [1123, 1169], "kinetic_energy_percent": {"O": 57, "S": 42}}, {"branches": 1, "range_cm-1": [1246, 1270], "kinetic_energy_percent": {"O": 59, "S": 40}}], "zero_point_energy_meV_per_atom": 111.6, "vibrational_free_energy_meV_per_atom": {"50 K": 111, "100 K": 111, "200 K": 105, "298 K": 95, "600 K": 35, "1000 K": -92}, "vibrational_entropy_J_per_K_mol_atoms": {"50 K": 0.8, "100 K": 2.9, "200 K": 7.9, "298 K": 12.6, "600 K": 24.7, "1000 K": 35.9}, "isochoric_heat_capacity_J_per_K_mol_atoms": {"50 K": 1.7, "100 K": 4.8, "200 K": 9.9, "298 K": 13.9, "600 K": 20.4, "1000 K": 23.0}, "isochoric_specific_heat_at_298_K_J_per_g_K": 0.793, "mean_on_site_force_constant_N_per_m": {"Be": 254, "S": 1326, "O": 421}, "rms_displacement_along_one_axis_at_298_K_Å": {"Be": 0.089, "S": 0.076, "O": 0.1}, "rms_displacement_along_one_axis_at_0_K_Å": {"Be": 0.061, "S": 0.041, "O": 0.059}, "rms_displacement_by_axis_at_298_K_Å": {"Be": {"c": 0.088, "perpendicular to c": 0.089}, "S": {"c": 0.076, "perpendicular to c": 0.076}, "O": {"c": 0.105, "perpendicular to c": 0.097}}}, "measured": ["The measured heat capacity is 14.28 J/(K·mol of atoms), at 298 K, from a thermochemical table (quoted by the CRC Handbook of Chemistry and Physics, 2000).", "The measured standard entropy is 12.98 J/(K·mol of atoms), at 298 K, from a thermochemical table (quoted by the CRC Handbook of Chemistry and Physics, 2000).", "A measured heat capacity is at constant pressure, and so tends to lie above one at constant volume. It also includes any share of the spins and of the conduction electrons.", "A measured entropy includes any share of the spins and of the conduction electrons, and what expansion adds, which a value at a fixed volume leaves out.", "Measured: heat capacity 85.69 J/(mol K) (298 K).", "Measured: heat capacity 85.68 J/(mol K), or 14.28 J/(K·mol of atoms) (298.15 K, evaluated compilation).", "Measured: heat capacity 20.8 cal/(mol K) (273 to 373 K, mean over the range).", "Measured: standard entropy 77.9 J/(mol K) (298.15 K).", "Measured: standard entropy 77.99 J/(mol K) (alpha)."], "structure": {"cell": {"a": 4.494, "c": 6.913}, "sites": [["Be", "2a", 0, 0, 0], ["S", "2c", 0, 0.5, 0.25], ["O", "8g", 0.1371, 0.2665, 0.13]], "relaxed_in": "r²SCAN", "starting_structure": "a measured one from the Crystallography Open Database"}, "ground_state": {"method": "r²SCAN", "program": "dft", "energy_above_hull_meV_per_atom": 0, "magnetic_order": "none"}, "notes_on_the_results": {"notes": ["The zone's boundary is listed only where a wave doubles the cell. The softest mode there has 69% of its kinetic energy on O and 26% on S. O moves furthest."]}, "run_times": {"this_property": ["r²SCAN single point, 98 runs: from 5 s (6 atoms, 128 k-points) to 22 s (24 atoms, 32 k-points) on 4 vCPUs (AMD EPYC), summing to 23 min.", "r²SCAN DFPT permittivity and Born charges with their ground state (6 atoms, 5×5×5 k-mesh, further k-points of its own for the field's response): 6 s on 4 vCPUs (AMD EPYC).", "phonopy, phonon spectrum and thermal properties from given force constants (6 atoms): 4 s on 4 vCPUs (Intel Xeon).", "phonopy, phonon density of states from given force constants (6 atoms): 3 s on 4 vCPUs (Intel Xeon).", "phonopy, phonon dispersion from given force constants (6 atoms): 1 s on 4 vCPUs (Intel Xeon).", "Together these used 94 vCPU-minutes."]}}